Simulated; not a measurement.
{"material": "amorphous Hf₇₆Sc₁₄Si₁₀ oxide", "family": "amorphous high-κ oxides", "design": {"base": "Hf", "second": "Sc", "second_percent": 14, "third": "Si", "third_percent": 10, "fourth": null, "fourth_percent": 0, "nitrogen": 0}, "nominal_atomic_percent": {"Hf": 25.94, "O": 65.87, "Sc": 4.78, "Si": 3.41}, "method": "One cell of this glass, which learned potentials quenched from the melt and DFT then relaxed. One cell's values scatter about the glass's. Springs kept the hot anions from pairing. So fast a quench leaves more disorder than a real glass has, and the composition may really crystallise or unmix. VASP then calculated the cells in r²SCAN+rVV10 at one k-point, without spin. A cell counts as relaxed if no force is over 0.15 eV/Å. A learned potential proposes how the ions follow a strain or a field, and directions in which it slides are pinned. That can leave one cell's modulus a fifth too high. The moduli are Voigt's averages, an upper bound. Neighbours are counted within 1.32 times the cation's usual distance to its three nearest anions, and their means are over the cations. The mean bond length averages each kind of bond's median. The formation energy is from the elements' crystals and molecules, whose runs had their own cutoff and k-meshes, with no correction. The electrons' responses are plain r²SCAN's. The spectrum is of independent electrons on a finer mesh, with the empty bands raised by HSE06's shift. Tauc's line is fitted where α is 30,000 to 200,000 per cm, and no gap is given where it ends well below the cells' lowest transitions. The index is at 633 nm, from ε∞ in a finite field, with that spectrum's dispersion.", "check_against_measurements": {"summary": "Against measurements on dense films and bulk glasses of oxides and oxynitrides, this method's mean error, and its root-mean-square error in a change, were: density 1% low and 5% (45 cases); Young's modulus 18% low and 21% (29 cases); index 1% high and 3% (34 cases); dielectric constant κ 3% low and 37% (76 cases); Tauc gap 13% low and 23% (31 cases, and 1 with no value). Over amorphous materials of all sorts, they were 1% high and 2% for 50 bond lengths, and 1% high and 13% for 53 coordination numbers. No formation energy or thermal conductivity was compared.", "properties": {"density": {"bar": "met", "least_change_taken_as_resolved": "12%"}, "Young's modulus": {"bar": "missed, with an error in a change of 21% (23% among films), against a bar of 11% and 64% for predicting no change", "least_change_taken_as_resolved": "26%"}, "refractive index": {"bar": "missed, with an error in a change of 4.1% among films, against a bar of 3.5% and 19% for predicting no change", "least_change_taken_as_resolved": "7%"}, "dielectric constant κ": {"bar": "missed, with an error in a change of 37% (45% among films), against a bar of 15% and 90% for predicting no change", "least_change_taken_as_resolved": "57%"}, "Tauc gap": {"bar": "missed, with an error in a change of 23%, against a bar of 9% and 39% for predicting no change", "least_change_taken_as_resolved": "26%"}, "mean bond length": {"bar": "missed, with an error in a change of 2.7% among films, against a bar of 2% and 22% for predicting no change", "least_change_taken_as_resolved": "4%"}, "mean coordination number": {"bar": "missed, with an error in a change of 13% (15% among films), against a bar of 10% and 69% for predicting no change", "least_change_taken_as_resolved": "17%"}}}, "atoms_in_the_cell": {"Hf": 26, "O": 67, "Sc": 6, "Si": 3}, "density_g_per_cm3": 8.157, "youngs_modulus_gpa": 151.711, "mean_coordination": 6.257, "mean_bond_length_angstrom": 2.095, "formation_energy_ev_per_atom": -3.67, "static_dielectric_constant": 20.078, "refractive_index": 2.063, "tauc_gap_ev": 5.506, "bulk_modulus_gpa": 133.12, "shear_modulus_gpa": 57.903, "electronic_dielectric_constant": 4.135, "hse06_gap_between_levels_at_gamma_ev": 5.444, "failures": [], "structure_from_the_learned_potential": {"cubic_cell_side_angstrom": 10.756, "positions_angstrom": {"Hf": [[2.252, 8.369, 8.825], [5.869, 9.667, 4.536], [1.483, 7.046, 5.695], [3.704, 5.536, 10.195], [9.501, 5.236, 5.581], [1.452, 0.846, 9.912], [7.28, 1.385, 9.314], [4.585, 7.634, 6.868], [4.331, 1.56, 4.14], [7.842, 8.326, 10.119], [5.493, 7.144, 1.686], [2.543, 2.99, 1.914], [9.775, 3.469, 2.024], [4.147, 2.843, 8.193], [6.22, 1.552, 1.61], [8.313, 7.959, 2.858], [6.959, 4.432, 10.698], [7.134, 4.928, 3.504], [8.429, 8.281, 6.138], [9.174, 0.667, 4.698], [1.384, 2.842, 5.055], [6.793, 5.009, 7.653], [9.852, 3.184, 9.309], [9.602, 0.286, 1.214], [3.994, 5.165, 4.813], [4.755, 10.493, 9.507]], "O": [[2.523, 8.438, 6.754], [1.7, 6.875, 10.572], [3.752, 6.944, 8.809], [10.527, 10.392, 10.348], [1.299, 8.919, 4.638], [6.202, 0.694, 3.43], [6.46, 8.62, 6.349], [10.524, 2.107, 0.449], [3.162, 3.48, 3.979], [5.528, 5.861, 6.305], [4.287, 9.207, 8.141], [1.525, 8.887, 2.019], [10.366, 10.375, 3.114], [0.848, 2.397, 8.738], [8.958, 4.087, 0.25], [2.484, 6.296, 3.957], [2.391, 1.13, 4.813], [7.749, 3.464, 8.833], [2.776, 3.218, 6.699], [5.317, 5.387, 0.653], [5.777, 3.189, 6.925], [7.51, 6.086, 9.388], [9.967, 4.449, 7.513], [3.864, 10.363, 3.408], [8.951, 8.451, 8.24], [0.22, 4.963, 9.625], [2.216, 1.148, 1.054], [7.686, 4.166, 5.713], [10.443, 1.953, 5.436], [7.889, 0.999, 0.507], [6.043, 8.014, 10.747], [0.839, 3.081, 2.996], [7.151, 3.577, 1.999], [5.087, 0.032, 0.751], [5.293, 5.818, 3.444], [0.984, 6.763, 7.89], [4.394, 2.267, 2.175], [0.801, 4.831, 5.591], [2.782, 4.798, 1.193], [10.303, 7.723, 3.112], [8.035, 6.679, 4.49], [9.551, 10.068, 6.24], [10.221, 7.137, 5.824], [2.842, 9.727, 10.273], [5.77, 3.238, 4.418], [0.209, 5.5, 1.521], [9.072, 1.701, 2.808], [7.576, 1.486, 5.632], [8.053, 9.456, 4.363], [3.335, 1.282, 9.196], [6.269, 8.528, 2.89], [3.085, 5.976, 6.422], [9.797, 7.128, 10.365], [5.567, 1.204, 8.35], [5.254, 4.575, 8.993], [8.558, 9.136, 1.139], [2.823, 4.094, 9.2], [8.234, 6.307, 6.974], [7.028, 10.071, 9.378], [4.784, 0.318, 5.665], [1.196, 10.125, 8.296], [9.141, 1.32, 8.589], [4.308, 8.399, 5.025], [3.651, 7.688, 1.484], [7.537, 6.289, 1.928], [9.21, 4.495, 3.671], [6.056, 2.594, 10.566]], "Sc": [[9.718, 6.436, 8.407], [3.262, 9.94, 1.533], [9.987, 10.271, 8.201], [2.951, 9.97, 5.347], [1.429, 4.589, 7.78], [1.981, 6.712, 2.042]], "Si": [[6.734, 2.826, 5.683], [0.232, 6.106, 0.031], [0.498, 9.019, 3.236]]}}, "structure_relaxed_by_dft": {"cubic_cell_side_angstrom": 10.729, "positions_angstrom": {"Hf": [[2.252, 8.351, 8.803], [5.852, 9.65, 4.535], [1.478, 7.017, 5.672], [3.704, 5.54, 10.174], [9.476, 5.213, 5.556], [1.459, 0.852, 9.889], [7.261, 1.38, 9.275], [4.566, 7.616, 6.852], [4.305, 1.552, 4.124], [7.818, 8.284, 10.086], [5.463, 7.121, 1.711], [2.535, 2.987, 1.908], [9.734, 3.451, 2.004], [4.146, 2.829, 8.189], [6.221, 1.555, 1.61], [8.288, 7.939, 2.847], [6.935, 4.43, 10.666], [7.113, 4.916, 3.5], [8.405, 8.256, 6.116], [9.134, 0.659, 4.673], [1.361, 2.832, 5.023], [6.774, 5.002, 7.64], [9.826, 3.187, 9.262], [9.582, 0.271, 1.204], [3.987, 5.123, 4.823], [4.76, 10.446, 9.497]], "O": [[2.516, 8.399, 6.739], [1.69, 6.869, 10.535], [3.759, 6.94, 8.779], [10.505, 10.363, 10.299], [1.305, 8.893, 4.638], [6.185, 0.697, 3.43], [6.437, 8.585, 6.338], [10.511, 2.1, 0.445], [3.14, 3.459, 3.951], [5.514, 5.838, 6.284], [4.262, 9.205, 8.095], [1.519, 8.862, 2.016], [10.339, 10.35, 3.116], [0.864, 2.402, 8.711], [8.935, 4.078, 0.227], [2.483, 6.263, 3.951], [2.364, 1.117, 4.792], [7.73, 3.463, 8.796], [2.795, 3.206, 6.661], [5.301, 5.371, 0.67], [5.748, 3.188, 6.916], [7.464, 6.103, 9.365], [9.949, 4.449, 7.491], [3.854, 10.334, 3.41], [8.929, 8.444, 8.208], [0.226, 4.952, 9.592], [2.209, 1.124, 1.077], [7.677, 4.138, 5.718], [10.378, 1.974, 5.411], [7.876, 0.987, 0.488], [6.02, 8.01, 0.018], [0.824, 3.064, 2.985], [7.148, 3.568, 1.988], [5.084, 0.036, 0.766], [5.274, 5.802, 3.45], [0.998, 6.743, 7.866], [4.394, 2.275, 2.164], [0.803, 4.814, 5.567], [2.76, 4.786, 1.176], [10.279, 7.689, 3.136], [8.021, 6.653, 4.48], [9.545, 10.039, 6.203], [10.193, 7.117, 5.844], [2.852, 9.693, 10.254], [5.748, 3.246, 4.416], [0.199, 5.478, 1.513], [9.019, 1.678, 2.782], [7.538, 1.462, 5.626], [8.033, 9.433, 4.351], [3.344, 1.287, 9.212], [6.256, 8.503, 2.899], [3.077, 5.948, 6.417], [9.763, 7.115, 10.328], [5.551, 1.187, 8.317], [5.256, 4.565, 9.0], [8.54, 9.11, 1.137], [2.826, 4.1, 9.164], [8.21, 6.289, 6.956], [6.999, 10.039, 9.353], [4.764, 0.331, 5.667], [1.229, 10.126, 8.258], [9.121, 1.324, 8.543], [4.285, 8.39, 5.011], [3.62, 7.64, 1.453], [7.507, 6.271, 1.922], [9.181, 4.47, 3.66], [6.037, 2.584, 10.525]], "Sc": [[9.722, 6.447, 8.353], [3.25, 9.931, 1.537], [9.985, 10.262, 8.153], [2.935, 9.959, 5.377], [1.446, 4.578, 7.753], [1.964, 6.693, 2.05]], "Si": [[6.71, 2.812, 5.681], [0.227, 6.093, 0.025], [0.499, 8.992, 3.24]]}}, "run_times": ["melt and quench on the learned potential PET-MAD-S 1.6 (with VASP's single points, to correct its pressure), 6 runs (97 to 102 atoms): 3,056 to 6,252 s each on 4 vCPUs (AMD EPYC, Intel Xeon).", "r²SCAN+rVV10 relaxation in VASP, 6 runs (97 to 102 atoms): 301 to 1,047 s each on 16 vCPUs (AMD EPYC, Intel Xeon).", "r²SCAN response to a field in VASP, 4 runs (100 to 102 atoms): 846 to 1,873 s each on 16 vCPUs (AMD EPYC, Intel Xeon).", "r²SCAN+rVV10 force constants in VASP, 4 runs (100 to 102 atoms): 573 to 1,486 s each on 16 vCPUs (AMD EPYC, Intel Xeon).", "r²SCAN+rVV10 elastic constants in VASP, 6 runs (97 to 102 atoms): 1,252 to 2,241 s each on 16 vCPUs (AMD EPYC, Intel Xeon).", "HSE06 levels in VASP, 4 runs (100 to 102 atoms): 196 to 419 s each on 16 vCPUs (AMD EPYC, Intel Xeon).", "r²SCAN optical spectrum in VASP, 4 runs (100 to 102 atoms): 742 to 1,083 s each on 16 vCPUs (AMD EPYC)."]}